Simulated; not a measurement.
{"formula": "Fe4Al3B2", "space_group": "P4/mmm", "property": "Bader charges", "method": {"name": "r²SCAN, with Bader's analysis of the density", "program": "our DFT code", "known_error": "In our tests on over 100 crystals, our DFT code's and VASP's mean charges of an element differed by 0.01 e in the median, and by about 0.3 e at most, in perchlorates, where our DFT code's match a calculation with all the electrons."}, "notes": ["Sites are numbered by element in the order of the structure's list, and are given only where an element's atoms differ by 0.05 e or more.", "A Bader charge is not an oxidation state: in a salt it's usually smaller, and in an alloy it also counts how the atoms share the space.", "Our own script averages the atoms' charges, and gives any maximum of the density on a bond between two like atoms of a non-metal or metalloid to those atoms.", "Electrons between the atoms, as in an electride, count as an atom's unless the density has a maximum there.", "The remaining notes are on the crystal's structure and ground state.", "r²SCAN puts the magnetic metals Cr, Fe and Co too low in energy beside many of their compounds, so one that has been made can seem unstable, most of all where that element is among its competing phases.", "r²SCAN can give a metal moments that are too large, or that the real one lacks, and can choose the wrong order."], "structure": {"cell": {"a": 8.059, "c": 2.789}, "sites": [["Fe", "4j", 0.3222, 0.3222, 0], ["Fe", "4l", 0.2608, 0, 0], ["Al", "1b", 0, 0, 0.5], ["Al", "1d", 0.5, 0.5, 0.5], ["Al", "4o", 0.1588, 0.5, 0.5], ["B", "4k", 0.1976, 0.1976, 0.5]], "relaxed_in": "r²SCAN", "starting_structure": "a guess, made by putting other elements into another crystal's structure, and relaxing or resizing it with learned potentials"}, "values": {"mean_charges_e": {"Fe": -0.92, "Al": 1.9, "B": -1.01}, "charges_of_unlike_sites_e": {"Fe1": -1.65, "Fe2": -0.2, "Al1": 2.16, "Al2": 2.08, "Al3": 1.79}, "mean_basin_volumes_Å3": {"Fe": 13.7, "Al": 5.6, "B": 9.5}}, "ground_state": {"method": "r²SCAN", "program": "our DFT code", "energy_above_hull_meV_per_atom": 43, "magnetic_order": "antiferromagnetic"}, "run_times": {"this_property": ["Our DFT code, r²SCAN single point with Bader charges (36 atoms, 320 k-points, spin-polarised): 2.4 min on 16 vCPUs (AMD EPYC)."]}}